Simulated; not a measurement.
{"formula": "Er(OH)2Cl", "space_group": "P2_1/m", "property": "Bader charges", "method": {"name": "r²SCAN+rVV10, with Bader's analysis of the density", "program": "our DFT code", "known_error": "In our tests on ten compounds of lanthanides with 4f in the core, our DFT code's charge on the lanthanide was 0.03 to 0.08 e higher than VASP's, and no other element's differed by more."}, "notes": ["A Bader charge is not an oxidation state: in a salt it's usually smaller, and in an alloy it also counts how the atoms share the space.", "Our own script averages the atoms' charges, and gives any maximum of the density on a bond between two like atoms of a non-metal or metalloid to those atoms.", "The remaining notes are on the crystal's structure and ground state.", "Er is calculated as trivalent, with its 4f electrons held in the core, so their moment and levels are left out. Its PAW file is pslibrary's, regenerated with an added f projector that was set by agreement with VASP.", "The gap in r²SCAN+rVV10 is usually too narrow, but the 4f levels that are left out, above all Pr's and Tb's, can really lie inside a wide gap, and make the real one narrower still."], "values": {"mean_charges_e": {"Er": 2.25, "O": -1.33, "H": 0.59, "Cl": -0.77}, "mean_basin_volumes_Å3": {"Er": 12.6, "O": 12.7, "H": 2.1, "Cl": 25.9}}, "structure": {"cell": {"a": 6.113, "b": 3.544, "c": 6.541, "beta": 106.14}, "sites": [["Er", "2e", 0.2162, 0.25, 0.3892], ["O", "2e", 0.0476, 0.25, 0.6609], ["O", "2e", 0.6044, 0.25, 0.4085], ["H", "2e", 0.1425, 0.25, 0.8067], ["H", "2e", 0.6247, 0.25, 0.2668], ["Cl", "2e", 0.7298, 0.25, 0.9275]], "relaxed_in": "r²SCAN+rVV10", "starting_structure": "a measured one from the Crystallography Open Database"}, "ground_state": {"method": "r²SCAN+rVV10", "program": "our DFT code", "energy_above_hull_meV_per_atom": 0, "magnetic_order_without_4f_moments": "none"}, "run_times": {"this_property": ["Our DFT code, r²SCAN+rVV10 single point with Bader charges (12 atoms, 280 k-points): 7 s on 16 vCPUs (AMD EPYC)."]}}